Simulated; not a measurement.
{"formula": "Ba4YPt3O12", "space_group": "C2/m", "property": "electric field gradients and quadrupole couplings", "method": {"name": "r²SCAN", "program": "dft", "known_error": "In our tests on 74 crystals, none a known magnet or with a U, 83 quadrupole couplings lay typically 10% from the measured ones, but small ones can be far off, and in four salts with nearly degenerate d orbitals Fe's Mössbauer splittings were mostly 1.6 to 3 times too large."}, "notes": ["The gradients are for atoms at rest. Vzz is the tensor's principal value of largest size. A coupling is the size of eQVzz/h, for the isotope's tabulated quadrupole moment Q (Stone, IAEA, INDC(NDS)-0833, 2021). A site's number counts its element's sites in the structure's order.", "Spin–orbit coupling is left out, which can move the gradients at and beside Pt. In our tests it moved some heavy elements' by next to nothing, and Bi's in Bi₂Se₃ by over half.", "The gradients are those of the magnetic state, whose order, uneven filling of the orbitals or slight distortion can give a site a gradient or an asymmetry that the structure's symmetry forbids. Where it makes a site's atoms differ, the largest is given. An NQR line leaves out the hyperfine field of that order, which would split it.", "The remaining notes are on the crystal's structure and ground state.", "Without a U, r²SCAN can turn an insulating oxide or halide with moments into a metal.", "r²SCAN can give a metal moments that are too large, or that the real one lacks, and can choose the wrong order."], "caution": "Some of these results are doubtful; see the notes after them.", "structure": {"cell": {"a": 10.168, "b": 5.848, "c": 11.058, "beta": 113.29}, "sites": [["Ba", "4i", 0.1308, 0, 0.3726], ["Ba", "4i", 0.2759, 0, 0.8643], ["Y", "2a", 0, 0, 0], ["Pt", "2d", 0, 0.5, 0.5], ["Pt", "4i", 0.4314, 0, 0.2336], ["O", "4i", 0.2361, 0, 0.0958], ["O", "4i", 0.3768, 0, 0.6061], ["O", "8j", 0.0101, 0.2581, 0.8594], ["O", "8j", 0.1128, 0.2773, 0.6452]], "relaxed_in": "r²SCAN", "starting_structure": "a guess, made by putting other elements into another crystal's structure, and relaxing or resizing it with learned potentials"}, "values": {"sites": {"Ba1": {"Vzz_1e21_V_per_m2": 7.51, "asymmetry": 0.22, "isotope": "137Ba", "quadrupole_coupling_size_MHz": 42.8, "highest_NQR_line_MHz": 21.6}, "Ba2": {"Vzz_1e21_V_per_m2": 5.76, "asymmetry": 0.5, "isotope": "137Ba", "quadrupole_coupling_size_MHz": 32.9, "highest_NQR_line_MHz": 17.1}, "Y": {"Vzz_1e21_V_per_m2": -1.51, "asymmetry": 0.06}, "Pt1": {"Vzz_1e21_V_per_m2": null}, "Pt2": {"Vzz_1e21_V_per_m2": null}, "O1": {"Vzz_1e21_V_per_m2": 11.7, "asymmetry": 0.32, "Vzz_axis": "towards a neighbouring Pt", "isotope": "17O", "quadrupole_coupling_size_MHz": 7.21, "highest_NQR_line_MHz": 2.12}, "O2": {"Vzz_1e21_V_per_m2": -11.0, "asymmetry": 0.35, "Vzz_axis": "along b", "isotope": "17O", "quadrupole_coupling_size_MHz": 6.79, "highest_NQR_line_MHz": 1.99}, "O3": {"Vzz_1e21_V_per_m2": 11.1, "asymmetry": 0.12, "Vzz_axis": "towards a neighbouring Pt", "isotope": "17O", "quadrupole_coupling_size_MHz": 6.87, "highest_NQR_line_MHz": 2.06}, "O4": {"Vzz_1e21_V_per_m2": -11.6, "asymmetry": 0.35, "Vzz_axis": "at 90° to its shortest bond (to Pt)", "isotope": "17O", "quadrupole_coupling_size_MHz": 7.16, "highest_NQR_line_MHz": 2.1}}}, "ground_state": {"method": "r²SCAN", "program": "dft", "energy_above_hull_meV_per_atom": 7, "magnetic_order": "ferromagnetic", "kind_of_order_is_decided_in_this_method": false}, "notes_on_the_results": {"notes": ["In 10²¹ V/m², Vzz comes out as −2.25 (asymmetry 0.34) at Pt1 and −6.98 (asymmetry 0.15) at Pt2. That isn't given as a value, since it's what is left of large parts that cancel, on which our codes have disagreed.", "By Löwdin's projections, O1's p orbital along the axis of Vzz holds 1.46 electrons, and the two across it 1.74 each on average; O3's p orbital along the axis of Vzz holds 1.47 electrons, and the two across it 1.74 each on average; O4's p orbital along the axis of Vzz holds 1.81 electrons, and the two across it 1.55 each on average. These counts move charge from anions to cations, so they compare only between sites with like neighbours, and to about 0.03 electron. In our tests such counts followed large changes of a gradient, but not always those of about 10%.", "At Ba1, Ba2 and Y, a coarser mesh of k-points may change the gradient by up to a quarter, or by 0.04 × 10²¹ V/m² where it is small.", "The remaining notes are on the crystal's structure and ground state.", "The magnetic order is undecided, since a rougher run with opposed spins, which are slight within the atomic spheres, ended near or below parallel spins and wasn't followed up.", "The ground state's Fermi level lies about 0.2 eV below a gap of about 2.3 eV, with 1 hole between them for every 20 atoms. A functional without exact exchange, or a high symmetry, can spread out a carrier that the real crystal traps."]}, "run_times": {"this_property": ["r²SCAN single point with electric field gradients, 2 runs (20 atoms, spin-polarised): 64 s (324 k-points) and 2.4 min (605 k-points) on 16 vCPUs (AMD EPYC).", "r²SCAN single point (20 atoms, 324 k-points, spin-polarised): 92 s on 16 vCPUs (AMD EPYC).", "Together these used 79 vCPU-minutes."]}}